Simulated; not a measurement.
{"formula": "BaCaAgZn", "space_group": "Amm2", "property": "Bader charges", "method": {"name": "r²SCAN, with Bader's analysis of the density", "program": "our DFT code", "known_error": "In our tests on over 100 crystals, our DFT code's and VASP's mean charges of an element differed by 0.01 e in the median, and by about 0.3 e at most, in perchlorates, where our DFT code's match a calculation with all the electrons."}, "notes": ["A Bader charge is not an oxidation state: in a salt it's usually smaller, and in an alloy it also counts how the atoms share the space.", "Our own script averages the atoms' charges, and gives any maximum of the density on a bond between two like atoms of a non-metal or metalloid to those atoms.", "Electrons between the atoms, as in an electride, count as an atom's unless the density has a maximum there."], "caution": "The crystal's structure or ground state is in some doubt; see the notes after the results.", "structure": {"cell": {"a": 4.562, "b": 4.506, "c": 12.415}, "sites": [["Ba", "2a", 0, 0, 0], ["Ca", "2b", 0.5, 0, 0.2802], ["Ag", "2a", 0, 0, 0.7174], ["Zn", "2b", 0.5, 0, 0.6032]], "relaxed_in": "r²SCAN", "starting_structure": "a calculated one from the Alexandria database"}, "values": {"mean_charges_e": {"Ba": 1.07, "Ca": 1.27, "Ag": -1.38, "Zn": -0.96}, "mean_basin_volumes_Å3": {"Ba": 33.2, "Ca": 19.6, "Ag": 40.5, "Zn": 34.4}}, "ground_state": {"method": "r²SCAN", "program": "our DFT code", "energy_above_hull_meV_per_atom": 49, "magnetic_order": "ferromagnetic", "kind_of_order_is_decided_in_this_method": false}, "notes_on_the_results": {"notes": ["The remaining notes are on the crystal's structure and ground state.", "The magnetic order is undecided, since no order with opposed spins was tried. DFT often gives a metal weak moments that the real one lacks, so this one's may not be real."]}, "run_times": {"this_property": ["Our DFT code, r²SCAN single point with Bader charges (4 atoms, 1,760 k-points, spin-polarised): 87 s on 16 vCPUs (AMD EPYC)."]}}